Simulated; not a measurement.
{"title": "A matched pair for the selective deposition of HfO₂: HfCl₄, with SiMe₃(NMe₂) as the inhibitor, on Si₃N₄ and on SiO₂", "precursor": "HfCl₄ [hafnium tetrachloride]", "inhibitor": "SiMe₃(NMe₂) [(dimethylamino)trimethylsilane]", "co-reactant": "H₂O [water]", "series": ["Selective deposition: HfCl₄ [hafnium tetrachloride], after SiMe₃(NMe₂) [(dimethylamino)trimethylsilane], on two surfaces. The first is each member in turn, and the second is amorphous SiO₂ with 4.1 OH per nm²", "Selective deposition: HfCl₄ [hafnium tetrachloride], after each inhibitor, on two surfaces. The first is amorphous Si₃N₄ with 4.3 NH₂ and 4.3 NH per nm², and the second is amorphous SiO₂ with 4.1 OH per nm²"], "method": "Plane-wave PAW DFT, on periodic slabs. Learned potentials quenched any glass and proposed the poses and paths, and r²SCAN+rVV10 refined the lowest, so it gives the structures, bond lengths and charges. The other functionals' energies are single points on those structures, with hybrids only where the slab has a gap. A lower pose or path may exist, and only a few sorts of first reaction were searched. On a layer those were up to three sorts at what is left of the surface, and one attack on the inhibitor.", "known_errors": "Such calculations failed our test of whether they predict a measured selectivity. A kinetic rule, which we fixed beforehand, turned their energies into a call of growth on one surface, on the other, or with no selectivity. It was right for 22 of 50 published cases (44%), where always saying “no selectivity” is right for 25. Of the 25 selective cases it got 6 and had 3 backwards, and it called 9 of the other 25 selective. Where all the functionals agreed it was right for 19 of 38. On 24 further cases it got 11, as does that same guess. This tests the slabs, the energies and that rule together, and says nothing of any one energy's accuracy. The simpler comparisons of rates that are given here weren't tested themselves, and neither they nor the methods' agreement should be read as a forecast of whether or where a film grows. Each surface is one small, ideal patch, which is taken to stay as it is. A rate is that of the most reactive site that was found, however scarce, so a face with few such sites can seem as reactive as one with many. Steps, grain boundaries, dirt, later reactions, the precursor's decomposition in the gas and the growth of nuclei are left out, so a ratio of first steps' rates isn't a film's selectivity. This method's transition states missed our check against measurements: r²SCAN+rVV10 put 18 of 19, mostly of small molecules on silicon and metals, lower against the gas than experiments do, and was off by 0.38 eV on average (76% of their mean size, or 3.7 decades in a rate at 250 °C), and rev-vdW-DF2 by 0.30 eV (59%). A second check judged r²SCAN+rVV10's mean errors by pass marks that we fixed beforehand. Its measurements are mostly of small molecules, and its desorptions mostly of weakly bound ones, near 200 K. The 55 free-energy barriers to desorption from metals were 22% off, mostly too high, which passes, but is no better than guessing one value for all (rev-vdW-DF2 was 30% off, mostly too low, and misses). Without Au and Ag r²SCAN+rVV10's error is 32%, which would miss. The 31 on bare oxides and graphite were 18% off, which passes (rev-vdW-DF2 was 29% off, and misses). The 20 prefactors of desorption were 1.5 decades off, mostly too high, which only just passes, but is no better than guessing one value for all. The 16 free-energy barriers to a first reaction on metals were 26% off, mostly too low, which misses (rev-vdW-DF2 was 26% off, mostly too low, and misses). The 14 free-energy barriers to a layer's decomposition on metals were 51% off, mostly too high, which misses, and is no better than guessing one value for all (rev-vdW-DF2 was 50% off, and misses). The worst was four times too high, in a perfect layer that left its fragments no free site, and 3 more layers gave no value. The 10 chances that a precursor reacts at a collision were 4.2 decades off, too high in 8, which misses, and is no better than guessing one value for all (rev-vdW-DF2 was 4.0 decades off, too high in 8, and misses). About half of those references are our estimates from the dose that saturates a face, whereas the calculation is for its best site. The 12 chances that H₂ or CH₄ reacts at a collision with a metal were 1.6 decades off, too high in 12, which passes (rev-vdW-DF2 was 1.0 decades off, too high in 10, and passes). The 43 full layers' densities were 27% off, which misses. On metals the outcome was right for 42 of 43 molecules that react on heating, and 18 of 27 that leave whole, which misses. Another 5 of its slowest cases hadn't ended. No rate was checked for a precursor of Mo, Ru or Hf, on a native oxide, or for any precursor on a layer. The Si₃N₄ slab isn't in its lowest form. The values here count from the slab as it was prepared, unless they say otherwise. The SiO₂ slab isn't in its lowest form. The values here count from the slab as it was prepared, unless they say otherwise.", "definitions": "Energies are electronic ones, in eV, with no zero-point term. A binding energy, a top and a reaction energy count from the surface and the molecule apart, and are negative where they lie lower. A reaction's top is its highest saddle, or what stands in for one, and its products may lie higher still. Its barrier is that top above the whole molecule's bound state, as it's given. No barrier was searched between that state and the gas or a path's start, so the desorption barrier is taken as the binding's size. A reaction's values are those of the site where its path was followed, and its product may lie lower at another. A table of the fastest reaction's rates takes each method's own fastest at each temperature. But on a layer each reaction's way in from the gas was followed too, and gives the top where it's the harder step. A layer's loss counts from the intact layer, with any co-reactant apart. It's that of one of the better-held molecules, so a weaker one may go sooner, and the last ones later. A method that has no value for it is given r²SCAN+rVV10's in the fates. Those and the uptakes are a freshly dosed layer's, before any co-reactant. A star marks what is bound to the surface, and ·H a molecule or ligand that has taken up a hydrogen.", "rates": {"about": "Rates are by transition-state theory, from each named method's energies on r²SCAN+rVV10's structures, with a value for each temperature. The spread is the range of the methods' logarithms. rev-vdW-DF2 and optB88-vdW are close kin, so their agreement shows little. Gases are ideal, with their translation, rigid rotation, symmetry number and spin. Calculated vibrations are r²SCAN+rVV10's harmonic ones, of the whole molecule and of the surface's light atoms that it engages. A small imaginary one counts as real, and any under 50 cm⁻¹ is raised to that. Vibrations from the clean face are r²SCAN+rVV10's harmonic ones for the same sort of state without the inhibitor, so they leave out any entropy that crowding takes. Estimated vibrations come from a rule of ours, which turns a gas's rigid motions into soft vibrations and is fitted to calculated ones, so their prefactors are only typical ones. On 919 calculated states, most of them outside that fit, it misses the free energy's thermal part by 12% on average (about 13-fold in a rate at 280 °C), and by far more with bulky ligands, so it's shifted to match a like calculated state where there is one. Every site is taken to cover 0.2 nm², to match the calculated one, to ignore its neighbours and to trap each molecule that strikes it while it's empty. Desorption follows from that by detailed balance. “At once” marks a constant over kT/h, about 10¹³ s⁻¹, where this theory fails and no spread is given. A reaction's rate is how fast an unreacted site is converted for good, if that were its only reaction. A product can fall back until its by-product leaves, or until a further step uses it up, which is assumed to take a second. Only the time that a site spends unreacted is counted, so a rate can exceed that step's. A layer's group that leaves as a molecule counts as lost only once it's in the gas. The rate includes the wait for a molecule, so it can't exceed the collisions, and methods that all reach that limit may still differ on the barrier. Tunnelling, other conformers and a weakly bound molecule's free gliding are left out, so the spread isn't the whole error. These are single steps on an ideal face, and not rates of growth.", "celsius": [150, 250, 350], "pressures_Pa": {"precursor": 10, "inhibitor": 100, "co-reactant": 100}}, "surfaces": {"Si₃N₄": {"is": "amorphous Si₃N₄ with 4.3 NH₂ and 4.3 NH per nm²", "note": "This is one patch of 1.2 nm² of one glass, whose sites differ from each other and from other patches'. Its top has tetrahedra that share an edge, which may be unusually reactive.", "slab's_band_edges_from_the_vacuum_eV": {"r²SCAN+rVV10": {"highest_filled": -4.53, "lowest_empty": -0.76}, "HSE06-D3(BJ)": {"highest_filled": -5.15, "lowest_empty": -0.75}}}, "SiO₂": {"is": "amorphous SiO₂ with 4.1 OH per nm²", "note": "This is one patch of 1.5 nm² of one glass, whose sites differ from each other and from other patches'. It has strained small rings, and hollows about 5 Å deep.", "slab's_band_edges_from_the_vacuum_eV": {"r²SCAN+rVV10": {"highest_filled": -8.15, "lowest_empty": -1.93}, "HSE06-D3(BJ)": {"highest_filled": -9.09, "lowest_empty": -1.75}}}}, "precursor_on_the_clean_surfaces": {"Si₃N₄": {"cell": "1.16 nm², 105 atoms before the gas, 1×1 k-points and 510 eV", "whole_molecule": {"held_by": "2 bonds between its Hf and the face's N and 1 hydrogen bond between its Cl and the face's H", "shortest_distances_Å": {"its Hf to the face's N": 2.32, "its Cl to the face's H": 2.37}, "its_most_stretched_bond": "Hf–Cl, by 7%", "bader_charge_of_the_bound_molecule_e": -0.2, "binding_energy_eV": {"r²SCAN+rVV10": -2.08, "rev-vdW-DF2": -1.84, "optB88-vdW": -2.03, "HSE06-D3(BJ)": -2.35, "ωB97M-V": -2.29, "spread": "0.51 eV (25%)"}, "vibrations": "calculated", "desorption": {"log10_prefactor_per_second_at_250_C": 17.7, "log10_rate_constant_per_second": {"r²SCAN+rVV10": [-5.6, -1.1, 1.9], "rev-vdW-DF2": [-2.8, 1.1, 3.8], "optB88-vdW": [-5.0, -0.7, 2.3], "HSE06-D3(BJ)": [-8.9, -3.8, -0.3], "ωB97M-V": [-8.2, -3.2, 0.1], "spread": [6.1, 4.9, 4.1]}}}, "fastest_reaction_by_r²SCAN+rVV10_at_250_C": {"equation": "N–H* + HfCl₄ → N–HfCl₃* + HCl", "sort": "exchange of its Cl with the face's N–H", "lengths_at_its_top_Å": {"N–H, parting": 1.52, "Hf–Cl, parting": 4.18, "Hf–N, forming": 2.13}, "barrier_eV": {"r²SCAN+rVV10": 0.79, "rev-vdW-DF2": 0.77, "optB88-vdW": 0.8, "HSE06-D3(BJ)": 0.85, "ωB97M-V": 0.97, "spread": "0.20 eV (25%)"}, "top_eV": {"r²SCAN+rVV10": -1.29, "rev-vdW-DF2": -1.07, "optB88-vdW": -1.22, "HSE06-D3(BJ)": -1.5, "ωB97M-V": -1.33, "spread": "0.43 eV (33%)"}, "reaction_energy_with_the_by_product_in_the_gas_eV": {"r²SCAN+rVV10": -0.81, "rev-vdW-DF2": -0.64, "optB88-vdW": -0.76, "HSE06-D3(BJ)": -1.02, "ωB97M-V": -0.99, "spread": "0.38 eV (47%)"}, "desorption_barrier_of_the_by_product_eV": {"r²SCAN+rVV10": 0.48, "rev-vdW-DF2": 0.44, "optB88-vdW": 0.48, "HSE06-D3(BJ)": 0.49, "ωB97M-V": 0.37, "spread": "0.12 eV (25%)"}, "vibrations": "calculated"}, "log10_rate_of_the_fastest_reaction_per_site_per_second": {"r²SCAN+rVV10": [2.4, 4.0, 4.1], "rev-vdW-DF2": [3.1, 4.1, 4.1], "optB88-vdW": [2.3, 4.0, 4.1], "HSE06-D3(BJ)": [1.6, 3.9, 4.1], "ωB97M-V": [1.7, 3.7, 4.0], "spread": [1.5, 0.4, 0.1]}}, "SiO₂": {"cell": "1.45 nm², 101 atoms before the gas, 1×1 k-points and 540 eV", "whole_molecule": {"held_by": "2 bonds between its Hf and the face's O and 2 hydrogen bonds between its Cl and the face's H", "shortest_distances_Å": {"its Hf to the face's O": 2.32, "its Cl to the face's H": 2.36}, "its_most_stretched_bond": "Hf–Cl, by 6%", "bader_charge_of_the_bound_molecule_e": -0.04, "binding_energy_eV": {"r²SCAN+rVV10": -1.32, "rev-vdW-DF2": -1.03, "optB88-vdW": -1.28, "HSE06-D3(BJ)": -1.36, "ωB97M-V": -1.44, "spread": "0.41 eV (31%)"}, "vibrations": "calculated", "desorption": {"log10_prefactor_per_second_at_250_C": 17.4, "log10_rate_constant_per_second": {"r²SCAN+rVV10": [3.0, 5.7, 7.6], "rev-vdW-DF2": [6.4, 8.5, 9.9], "optB88-vdW": [3.5, 6.2, 8.0], "HSE06-D3(BJ)": [2.5, 5.4, 7.3], "ωB97M-V": [1.6, 4.6, 6.7], "spread": [4.8, 3.9, 3.2]}}}, "fastest_reaction_by_r²SCAN+rVV10_at_250_C": {"equation": "O–H* + HfCl₄ → O–HfCl₃* + HCl", "sort": "exchange of its Cl with the face's O–H", "lengths_at_its_top_Å": {"O–H, parting": 1.39, "H–Cl, forming": 1.43, "Hf–O, forming": 2.1}, "barrier_eV": {"r²SCAN+rVV10": 0.59, "rev-vdW-DF2": 0.57, "optB88-vdW": 0.59, "HSE06-D3(BJ)": 0.63, "ωB97M-V": 0.72, "spread": "0.15 eV (25%)"}, "top_eV": {"r²SCAN+rVV10": -0.73, "rev-vdW-DF2": -0.47, "optB88-vdW": -0.69, "HSE06-D3(BJ)": -0.73, "ωB97M-V": -0.72, "spread": "0.26 eV (36%)"}, "reaction_energy_with_the_by_product_in_the_gas_eV": {"r²SCAN+rVV10": -0.56, "rev-vdW-DF2": -0.43, "optB88-vdW": -0.59, "HSE06-D3(BJ)": -0.66, "ωB97M-V": -0.67, "spread": "0.24 eV (43%)"}, "desorption_barrier_of_the_by_product_eV": {"r²SCAN+rVV10": 0.5, "rev-vdW-DF2": 0.4, "optB88-vdW": 0.49, "HSE06-D3(BJ)": 0.43, "ωB97M-V": 0.49, "spread": "0.10 eV (20%)"}, "vibrations": "calculated", "log10_prefactor_per_second_at_250_C": 12.5}, "log10_rate_of_the_fastest_reaction_per_site_per_second": {"r²SCAN+rVV10": [4.2, 4.1, 4.0], "rev-vdW-DF2": [4.1, 3.7, 3.1], "optB88-vdW": [4.2, 4.1, 4.0], "HSE06-D3(BJ)": [4.2, 4.1, 4.0], "ωB97M-V": [4.1, 4.1, 4.0], "spread": [0.1, 0.4, 0.9]}}}, "inhibitor_on_the_clean_surfaces": {"Si₃N₄": {"cell": "1.16 nm², 105 atoms before the gas, 1×1 k-points and 510 eV", "whole_molecule": {"held_by": "1 hydrogen bond between its N and the face's H", "shortest_distances_Å": {"its N to the face's H": 2.12}, "bader_charge_of_the_bound_molecule_e": 0.01, "binding_energy_eV": {"r²SCAN+rVV10": -0.71, "rev-vdW-DF2": -0.63, "optB88-vdW": -0.85, "HSE06-D3(BJ)": -0.76, "ωB97M-V": -0.79, "spread": "0.22 eV (31%)"}, "vibrations": "calculated", "desorption": {"log10_prefactor_per_second_at_250_C": 17.7, "log10_rate_constant_per_second": {"r²SCAN+rVV10": [10.6, 12.9], "rev-vdW-DF2": [11.5, 12.8, "at once"], "optB88-vdW": [9.0, 10.7, 11.8], "HSE06-D3(BJ)": [10.0, 11.5, 12.5], "ωB97M-V": [9.7, 11.3, 12.3]}}}, "fastest_reaction_by_r²SCAN+rVV10_at_250_C": {"equation": "N–H* + SiMe₃(NMe₂) → N–SiMe₃* + HNMe₂", "sort": "exchange of its NMe₂ with the face's N–H", "lengths_at_its_top_Å": {"N–H, parting": 1.58, "H–N, forming": 1.1, "Si–N, forming": 2.41}, "barrier_eV": {"r²SCAN+rVV10": 1.38, "rev-vdW-DF2": 1.32, "optB88-vdW": 1.37, "HSE06-D3(BJ)": 1.37, "ωB97M-V": 1.45, "spread": "0.13 eV (9%)"}, "top_eV": {"r²SCAN+rVV10": 0.67, "rev-vdW-DF2": 0.69, "optB88-vdW": 0.52, "HSE06-D3(BJ)": 0.61, "ωB97M-V": 0.66, "spread": "0.17 eV (25%)"}, "reaction_energy_with_the_by_product_in_the_gas_eV": {"r²SCAN+rVV10": -0.42, "rev-vdW-DF2": -0.34, "optB88-vdW": -0.43, "HSE06-D3(BJ)": -0.54, "ωB97M-V": -0.44, "spread": "0.20 eV (48%)"}, "desorption_barrier_of_the_by_product_eV": {"r²SCAN+rVV10": 0.5, "rev-vdW-DF2": 0.45, "optB88-vdW": 0.59, "HSE06-D3(BJ)": 0.53, "ωB97M-V": 0.55, "spread": "0.14 eV (28%)"}, "vibrations": "calculated", "log10_prefactor_per_second_at_250_C": 11.4}, "log10_rate_of_the_fastest_reaction_per_site_per_second": {"r²SCAN+rVV10": [-9.9, -8.2, -7.1], "rev-vdW-DF2": [-10.1, -8.4, -7.2], "optB88-vdW": [-8.0, -5.9], "HSE06-D3(BJ)": [-9.2, -7.7, -6.6], "ωB97M-V": [-9.8, -8.1, -7.0]}}, "SiO₂": {"cell": "1.45 nm², 101 atoms before the gas, 1×1 k-points and 540 eV", "whole_molecule": {"held_by": "1 hydrogen bond between its N and the face's H", "shortest_distances_Å": {"its N to the face's H": 1.61}, "its_most_stretched_bond": "Si–N, by 3%", "bader_charge_of_the_bound_molecule_e": 0.12, "binding_energy_eV": {"r²SCAN+rVV10": -1.08, "rev-vdW-DF2": -1.06, "optB88-vdW": -1.3, "HSE06-D3(BJ)": -1.18, "ωB97M-V": -1.06, "spread": "0.24 eV (22%)"}, "vibrations": "calculated", "desorption": {"log10_prefactor_per_second_at_250_C": 18.4, "log10_rate_constant_per_second": {"r²SCAN+rVV10": [6.5, 8.8, 10.3], "rev-vdW-DF2": [9.0, 10.5], "optB88-vdW": [4.0, 6.7, 8.6], "HSE06-D3(BJ)": [5.4, 9.6], "ωB97M-V": [6.9, 9.1, 10.6]}}}, "fastest_reaction_by_r²SCAN+rVV10_at_250_C": {"equation": "O–H* + SiMe₃(NMe₂) → O–SiMe₃* + HNMe₂", "doubts": ["Some of these results are doubtful; see the notes after them."], "sort": "exchange of its NMe₂ with the face's O–H", "lengths_at_its_top_Å": {"O–H, parting": 2.16, "H–N, forming": 1.02, "Si–O, forming": 1.93}, "barrier_eV": {"r²SCAN+rVV10": 0.45, "rev-vdW-DF2": 0.48, "optB88-vdW": 0.43, "HSE06-D3(BJ)": 0.54, "ωB97M-V": 0.38, "spread": "0.16 eV (36%)"}, "top_eV": {"r²SCAN+rVV10": -0.64, "rev-vdW-DF2": -0.59, "optB88-vdW": -0.87, "HSE06-D3(BJ)": -0.64, "ωB97M-V": -0.68, "spread": "0.28 eV (44%)"}, "reaction_energy_with_the_by_product_in_the_gas_eV": {"r²SCAN+rVV10": -0.99, "rev-vdW-DF2": -0.92, "optB88-vdW": -1.02, "HSE06-D3(BJ)": -1.01, "ωB97M-V": -1.0, "spread": "0.10 eV (10%)"}, "desorption_barrier_of_the_by_product_eV": {"r²SCAN+rVV10": 0.51, "rev-vdW-DF2": 0.47, "optB88-vdW": 0.66, "HSE06-D3(BJ)": 0.54, "ωB97M-V": 0.54, "spread": "0.19 eV (37%)"}, "vibrations": "calculated", "log10_prefactor_per_second_at_250_C": 12.1, "notes_on_the_results": {"doubts": ["An approximate top stands in for its transition state, so its rate is rough.", "Its top is a saddle that a separate search of ours found, and wasn't converged again here."]}}, "log10_rate_of_the_fastest_reaction_per_site_per_second": {"r²SCAN+rVV10": [4.4, 3.3, 2.6], "rev-vdW-DF2": [3.8, 2.8, 2.2], "optB88-vdW": [5.2, 5.1, 4.4], "HSE06-D3(BJ)": [4.1, 3.3, 2.6], "ωB97M-V": [4.8, 3.7, 2.9], "spread": [1.4, 2.3, 2.2]}}}, "inhibitor_layers": {"Si₃N₄": {"no_layer": "No layer was built, since by r²SCAN+rVV10 the whole molecule leaves within a second even at 100 °C, and no reaction that was found would leave a lasting product within an hour at 1 kPa and up to 400 °C."}, "SiO₂": {"form": "a layer of SiC₃H₉ from SiMe₃(NMe₂), held by Si–O bonds, in place of some of the face's H (SiMe₃(NMe₂) + H* → SiC₃H₉* + C₂H₇N)", "molecules_in_the_cell": 4, "molecules_per_nm2": 2.8, "height_Å": 3.1, "bonds_to_the_face": {"Si–O": {"for_each_molecule": 1.0, "mean_Å": 1.67}}, "share_of_the_face_hidden_from_above": 0.79, "widest_opening_from_above_Å": 3.2, "widest_opening_with_one_missing_Å": 5.1, "face's_protons_left_in_the_cell": {"O–H": 2}, "energy_of_adding_the_first_eV": {"r²SCAN+rVV10": -1.06, "rev-vdW-DF2": -0.97, "optB88-vdW": -1.11, "HSE06-D3(BJ)": -1.12, "ωB97M-V": -1.06, "spread": "0.15 eV (14%)"}, "loss_by_heat": {"equation": "C₃H₉OSi* + H* → C₃H₁₀OSi", "doubts": ["Some of these results are doubtful; see the notes after them."], "top_eV": {"r²SCAN+rVV10": 1.49, "rev-vdW-DF2": 1.39, "optB88-vdW": 1.46, "HSE06-D3(BJ)": 1.59, "ωB97M-V": 1.52, "spread": "0.20 eV (13%)"}, "reaction_energy_with_the_by_product_in_the_gas_eV": {"r²SCAN+rVV10": 2.16, "rev-vdW-DF2": 1.95, "optB88-vdW": 2.21, "HSE06-D3(BJ)": 2.31, "ωB97M-V": 2.17, "spread": "0.36 eV (17%)"}, "vibrations": "calculated and estimated", "log10_rate_per_molecule_per_second": {"r²SCAN+rVV10": [-5.6, -1.4, 1.1], "rev-vdW-DF2": [-3.7, -0.4, 1.9], "optB88-vdW": [-6.0, -1.5, 1.2], "HSE06-D3(BJ)": [-7.2, -2.5, 0.2], "ωB97M-V": [-5.7, -1.7, 0.8], "spread": [3.5, 2.1, 1.7]}, "notes_on_the_results": {"doubts": ["Its top has no imaginary vibration among the atoms that were moved, so it's very flat, or needs more of the face to move.", "A path with a saddle 0.28 eV lower was passed over, for its poorer product or its other stages.", "The step C₃H₉OSi* + H* → C₃H₁₀OSi uses up a cell's 2 remaining acidic H, so by itself it can take at most 2 of its 4 molecules, and only thins the layer.", "The layer is crowded, in that its weakest molecule gains 0.4 eV less than a lone one in r²SCAN+rVV10. Any one molecule's loss can relieve that, so a fast loss may only thin the layer."]}}, "loss_by_H₂O": {"equation": "C₃H₉Si* + H₂O → C₃H₁₀OSi + H*", "doubts": ["Some of these results are doubtful; see the notes after them."], "top_eV": {"rev-vdW-DF2": 1.15, "ωB97M-V": 1.22}, "reaction_energy_with_the_by_product_in_the_gas_eV": {"rev-vdW-DF2": 0.29, "optB88-vdW": 0.51, "HSE06-D3(BJ)": 0.46, "ωB97M-V": 0.45}, "vibrations": "calculated", "log10_rate_per_molecule_per_second": {"rev-vdW-DF2": [-12.5, -9.8], "HSE06-D3(BJ)": [-14.0, -11.0, -9.0], "ωB97M-V": [-13.4, -10.5, -8.6]}, "notes_on_the_results": {"doubts": ["The layer is crowded, in that its weakest molecule gains 0.4 eV less than a lone one in r²SCAN+rVV10. Any one molecule's loss can relieve that, so a fast loss may only thin the layer."]}}}}, "precursor_on_a_full_layer": {"SiO₂": {"note": "These take the layer as given, though r²SCAN+rVV10 doesn't show it to stay at 350 °C.", "cell": "1.45 nm², with 149 atoms in the slab and its layer, 1×1 k-points and a cutoff of 540 eV", "whole_molecule": {"held_by": "no bond or hydrogen bond, going by distances", "shortest_distances_Å": {"its Hf to an inhibitor's C": 2.93}, "height_of_its_Hf_above_the_undisturbed_layer's_highest_heavy_atom_Å": 0.3, "bader_charge_of_the_bound_molecule_e": -0.02, "binding_energy_eV": {"r²SCAN+rVV10": -0.53, "rev-vdW-DF2": -0.39, "optB88-vdW": -0.66, "HSE06-D3(BJ)": -0.67, "ωB97M-V": -0.62, "spread": "0.28 eV (53%)"}, "vibrations": "estimated", "desorption": {"log10_prefactor_per_second_at_250_C": 16.5, "log10_rate_constant_per_second": {"r²SCAN+rVV10": [11.5, 12.5, 13.1], "rev-vdW-DF2": ["at once", "at once", "at once"], "optB88-vdW": [10.0, 11.3, 12.1], "HSE06-D3(BJ)": [9.8, 11.1], "ωB97M-V": [10.4, 11.6, 12.4]}}}, "fastest_reaction_by_r²SCAN+rVV10_at_250_C": {"equation": "O–H* + HfCl₄ → O–HfCl₃* + HCl", "doubts": ["Some of these results are doubtful; see the notes after them."], "sort": "exchange of its Cl with the face's O–H", "lengths_at_its_top_Å": {"O–H, parting": 1.55, "H–Cl, forming": 1.36, "Hf–O, forming": 2.05}, "vibrations": "calculated and from the clean face and estimated", "log10_prefactor_per_second_at_250_C": 11.6, "notes_on_the_results": {"doubts": ["Its product is a lower form that another search met, perhaps at another place, and no path to that form was searched."]}}, "other_reactions": [{"equation": "O–[C₃H₉Si]* + HfCl₄ → O–HfCl₃* + [C₃H₉Si]Cl, where the inhibitor's group is in square brackets", "doubts": ["Some of these results are doubtful; see the notes after them."], "notes_on_the_results": {"doubts": ["Its saddle wasn't followed down to the reactants and the products.", "Its product is a lower form that another search met, perhaps at another place, and no path to that form was searched."]}}]}}, "precursor_on_a_layer_with_one_molecule_missing": {"SiO₂": {"note": "These take the layer as given, though r²SCAN+rVV10 doesn't show it to stay at 350 °C.", "cell": "1.45 nm², with 137 atoms in the slab and its layer, 1×1 k-points and a cutoff of 540 eV", "whole_molecule": {"held_by": "bonding of its Hf to the face's O", "shortest_distances_Å": {"its Hf to the face's O": 2.35}, "height_of_its_Hf_above_the_undisturbed_layer's_highest_heavy_atom_Å": -0.4, "bader_charge_of_the_bound_molecule_e": -0.06, "binding_energy_eV": {"r²SCAN+rVV10": -0.91, "rev-vdW-DF2": -0.67, "optB88-vdW": -0.95, "HSE06-D3(BJ)": -0.96, "ωB97M-V": -1.04, "spread": "0.37 eV (41%)"}, "vibrations": "estimated", "desorption": {"log10_prefactor_per_second_at_250_C": 17.4, "log10_rate_constant_per_second": {"r²SCAN+rVV10": [6.4, 8.5, 9.9], "rev-vdW-DF2": [9.2, 10.8, 11.9], "optB88-vdW": [5.9, 8.1, 9.6], "HSE06-D3(BJ)": [5.8, 8.0], "ωB97M-V": [4.8, 7.2, 8.8]}}}, "fastest_reaction_by_r²SCAN+rVV10_at_250_C": {"equation": "O–H* + HfCl₄ → O–HfCl₃* + HCl", "sort": "exchange of its Cl with the face's O–H", "lengths_at_its_top_Å": {"O–H, parting": 1.37, "H–Cl, forming": 1.45, "Hf–O, forming": 2.12}, "barrier_eV": {"r²SCAN+rVV10": 0.69, "rev-vdW-DF2": 0.6, "optB88-vdW": 0.62, "HSE06-D3(BJ)": 0.71, "ωB97M-V": 0.82, "spread": "0.22 eV (32%)"}, "top_eV": {"r²SCAN+rVV10": -0.22, "rev-vdW-DF2": -0.07, "optB88-vdW": -0.33, "HSE06-D3(BJ)": -0.25, "ωB97M-V": -0.23, "spread": "0.26 eV (118%)"}, "desorption_barrier_of_the_by_product_eV": {"r²SCAN+rVV10": 0.49, "rev-vdW-DF2": 0.39, "optB88-vdW": 0.46, "HSE06-D3(BJ)": 0.42, "ωB97M-V": 0.45, "spread": "0.10 eV (20%)"}, "vibrations": "calculated and from the clean face and estimated", "log10_prefactor_per_second_at_250_C": 13.1}, "log10_rate_of_the_fastest_reaction_per_site_per_second": {"r²SCAN+rVV10": [2.7, 2.1, 1.7], "rev-vdW-DF2": [1.0, 0.7, 0.6], "optB88-vdW": [3.8, 3.1, 2.6], "HSE06-D3(BJ)": [3.1, 2.5, 2.0], "ωB97M-V": [2.8, 2.2, 1.8], "spread": [2.8, 2.4, 2.0]}, "other_reactions": [{"equation": "O–[C₃H₉Si]* + HfCl₄ → O–HfCl₃* + [C₃H₉Si]Cl, where the inhibitor's group is in square brackets", "r²SCAN+rVV10": {"top_eV": 0.65}}]}}, "comparison": {"about": "These are calculated steps on ideal slabs, and no forecast of whether or where a film grows, even where the methods agree. A rule that we built on such steps called 22 of 50 published cases of selective deposition rightly (44%), where always saying “no selectivity” gets 25. What follows comes from the same states as the rates above. The precursor's uptake is how often an empty site gains it for at least a second. Where the bound molecule stays that long, every collision is assumed to count, less any that a calculated saddle before that state turns back. Otherwise it's the collisions times the chance of its likeliest reaction that leaves its central atom there. It has a range where a product can fall back or carry that atom off, or where the whole molecule, if it ignored its neighbours, would fill most sites but leaves within a second, as the further step that uses that state up takes a second or no time. Where r²SCAN+rVV10 has a by-product leave within that second, its calculated exit is the further step, and gives no range. By our own criterion the inhibitor stays where a lone molecule takes the layer's form within 100 s at 100 Pa, and then can't return to the gas within a second. A form that loses an H to a metal, or an acidic one to a bare metallic nitride's N or a metal's adsorbed O (whose hop to the metal is assumed), stays instead unless it's over 0.2 eV uphill in free energy, with that H adsorbed or gone as H₂ at 0.1 Pa, and always where we lack the H's energy. The layer is then taken to be complete, unless heat removes one of its molecules, or takes one over the top of a scission on a metal (other than a β hydrogen's), within a second, which may only thin it, and the precursor then has no rate. Nor has it where a form that wouldn't last crosses such a top, or loses one of two fragments other than H, sooner than it returns to the gas. Otherwise, where no form stays the surface is taken to be clean, though a few molecules may still break there, and where only another form does, whose layer wasn't calculated, the precursor has no rate. A layer is full by our own cut-off on what a further molecule gains, and a missing molecule's site is as it was before the inhibitor came. Further bonds, cross-links and reactions of a molecule's leftover ligands are left out, and only a few sorts of loss were searched. A form that has given off a by-product is assumed not to return, though on a hydroxylated oxide it might, by taking a neighbouring OH's proton.", "the_inhibitor's_fate": {"Si₃N₄": {"r²SCAN+rVV10": ["reacts too slowly to stay", "reacts too slowly to stay", "reacts too slowly to stay"], "rev-vdW-DF2": ["reacts too slowly to stay", "reacts too slowly to stay", "reacts too slowly to stay"], "optB88-vdW": ["reacts too slowly to stay", "reacts too slowly to stay", "reacts too slowly to stay"], "HSE06-D3(BJ)": ["reacts too slowly to stay", "reacts too slowly to stay", "reacts too slowly to stay"], "ωB97M-V": ["reacts too slowly to stay", "reacts too slowly to stay", "reacts too slowly to stay"]}, "SiO₂": {"r²SCAN+rVV10": ["stays", "stays", "is thinned by heat"], "rev-vdW-DF2": ["stays", "stays", "is thinned by heat"], "optB88-vdW": ["stays", "stays", "is thinned by heat"], "HSE06-D3(BJ)": ["stays", "stays", "is thinned by heat"], "ωB97M-V": ["stays", "stays", "is thinned by heat"]}}, "log10_of_the_precursor's_uptake_on_Si₃N₄_over_that_on_SiO₂": {"without the inhibitor": {"r²SCAN+rVV10": [0.0, 0.0, 0.0], "rev-vdW-DF2": [0.1, 0.4, 1.0], "optB88-vdW": [0.0, 0.0, 0.1], "HSE06-D3(BJ)": [0.0, 0.0, 0.0], "ωB97M-V": [0.0, 0.0, 0.0], "spread": [0.1, 0.4, 1.0]}}, "at_250_C": {"the inhibitor": "By r²SCAN+rVV10, on Si₃N₄ the inhibitor reacts too slowly to stay, and on SiO₂ it stays. On SiO₂ the inhibitor's own barrier is rough, as its top is no saddle. On SiO₂ heat removes a better-held molecule of the layer in very roughly 10^1 s (C₃H₉OSi* + H* → C₃H₁₀OSi, +2.2 eV), but that uses up the acidic H, and so only thins it. What that leaves can differ from the calculated gap. On SiO₂ one more molecule would still lower the free energy, by about 0.5 eV. On SiO₂ our full layer is denser than most measured trimethylsilyl layers on silica, so a real one may block far less.", "without the inhibitor": "By r²SCAN+rVV10, on Si₃N₄ the precursor binds by 2.1 eV and stays, and is assumed to be taken up at every collision, which is an upper limit, as any barrier on its way in is left out. On SiO₂ the precursor is taken up by reacting (O–H* + HfCl₄ → O–HfCl₃* + HCl), at about 10^4 s⁻¹. Its calculated uptake is within tenfold on the two by all 5 methods. It's over 1 s⁻¹ on both by all 5 methods."}}, "run_times": {"about": "Measured hours of all the calculations that this pair draws on, most of which other records share. A card is a GPU.", "programs": ["dft", "dft", "PET-MAD-S 1.6.0", "simple-dftd3 1.7"], "r²SCAN+rVV10": {"core_hours": 279.0}, "rev-vdW-DF2": {"core_hours": 15.01}, "optB88-vdW": {"core_hours": 14.56}, "HSE06-D3(BJ)": {"core_hours": 7.9, "card_hours": 0.25}, "ωB97M-V": {"core_hours": 23.92, "card_hours": 0.5}, "searches, and other runs": {"core_hours": 257.75, "card_hours": 0.18}}}